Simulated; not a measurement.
{"material": "amorphous SiO₂/largely crystalline HfO₂ with an oxide layer of 75% Be and 25% Ca", "family": "dipole layers between amorphous silica and largely crystalline hafnia", "design": {"dopant": "Be", "codopant": "Ca", "share": 25}, "added_cations_1e14_per_cm2": {"Be": 5.44, "Ca": 1.81}, "method": "Learned potentials made this structure. NEP89 quenched the two films, and PET-MAD relaxed them, and then, with every mass set to 25 u, melted the middle of the stack at 5000 K, held it at 3200 K for 4.5 ps, cooled it to 1400 K in 9 ps and then to 100 K, and relaxed it. r²SCAN at 500 eV (PAW, Γ point, dipole correction) then relaxed it for up to 12 steps, towards 0.12 eV/Å. Atoms tagged 0 stayed where the potentials put them, and those tagged 2 moved as one body. The undoped stacks' and crystalline oxides' values were calculated beforehand in the DFT code, with the same PAW files. A threshold shift is the vacuum step of a blank, which is the same stack with a layer of HfO₂, less this stack's.", "check_against_measurements": "This method missed its check: for six elements, differences between mean shifts were 0.32 V off, where 0.25 was allowed and predicting no change gives 0.44. That supports a large change's direction, and not its size. The other quantities are unchecked. No measured shift was compared for Be. No measured shift was compared for Ca.", "limits": "There is no silicon channel, gate metal or fixed charge, and the layer was put at the interface by hand. The potentials have no explicit long-range electrostatics. PET-MAD's energies favour large dipoles more than r²SCAN's do, so it probably exaggerates differences between layers. The slab's free faces can set its gap. The melt's height is fixed by an assumed volume for each oxide, which the added thickness mostly repeats.", "note": "This is one small glass. Its step scatters from glass to glass by 0.6 to 1.2 V, depending on the layer, so only the mean of many is a prediction. A state's shares are as the DFT code divides it among the atoms, and another division would give other shares.", "zero_of_the_shifts": "The blank only adds HfO₂ to HfO₂, which should shift nothing, yet its vacuum step lies 0.26 ± 0.05 V from that of the stack with no layer, for an unknown cause. So the zero of these shifts is unsure by about that much, and those from the blank were mostly more negative than the measured ones. This layer's mean shift is negative from the blank and positive from the stack with no layer, so the calculation doesn't show which way it moves a threshold.", "threshold_shift_of_all_cells_V": {"mean": -0.222, "standard_error": 0.069, "cells": 128, "mean_from_the_stack_with_no_layer": 0.042}, "r2SCAN": {"vacuum_step_hafnia_less_silica_eV": -1.494, "slab_gap_eV": 4.333, "highest_filled_state_shares": {"O": 0.94, "Si": 0.0, "Hf": 0.02, "Be": 0.02, "Ca": 0.01}, "lowest_empty_state_shares": {"O": 0.4, "Si": 0.0, "Hf": 0.6, "Be": 0.0, "Ca": 0.0}, "threshold_shift_V": -0.099, "largest_force_left_eV_per_angstrom": 0.074, "dopants": {"Be": {"effective_coordination_number": 3.41, "oxygen_bond_angstrom": 1.606, "share_of_its_oxygens_on_Si": 0.6, "share_of_its_oxygens_on_Hf": 0.53}, "Ca": {"effective_coordination_number": 5.71, "oxygen_bond_angstrom": 2.407, "share_of_its_oxygens_on_Si": 0.55, "share_of_its_oxygens_on_Hf": 0.55}}, "Si_O_Si_bridges": 41, "oxygens_on_one_Si": 13, "O_O_bonds": 0}, "structure_from_the_learned_potentials": {"cell_angstrom": [10.5, 10.5, 27.0], "elements": "O O O Si O Si O Si O O O Si Si O Si O Si O O Si O O O Si Si O O O Si Si O Si O Si O Si O Si O Si O O Si O Si O O O O Si O O O O O O O O O O Si O Si O Si O O O O O Si O O O O O Hf O Hf Hf Hf Hf O O O O Hf O O Hf O O Hf O O Hf O O Hf O O O Hf O O O O Hf O Hf Hf O O O Hf O Hf O Hf O Hf O O Hf O O O O O O O O O O Hf Hf O Hf O Hf O O Hf O Be O O O O O Be Ca Be O O Be O Ca Be Be", "tags": "0001011001011100000101101101110001101010100110110100101011000011010100011111211122112121222222122211211121212212221112121112222121121121221221121111111111111111", "positions_angstrom": [[5.747, 2.725, 7.359], [1.735, 3.892, 5.39], [0.318, 4.396, 7.537], [6.378, 2.952, 8.85], [6.294, 5.914, 7.219], [4.309, 2.851, 11.119], [1.445, 3.877, 9.868], [0.259, 4.372, 5.909], [9.318, 0.576, 5.128], [9.342, 5.483, 17.324], [5.131, 6.697, 5.123], [10.461, 7.022, 10.997], [0.758, 5.047, 8.968], [0.764, 3.321, 12.454], [8.843, 1.992, 5.789], [10.344, 5.91, 5.506], [7.461, 5.685, 8.321], [9.013, 8.357, 5.768], [1.593, 8.544, 7.492], [6.155, 9.336, 11.135], [6.5, 4.325, 5.168], [5.612, 9.086, 9.609], [7.516, 10.237, 11.08], [5.953, 2.95, 5.77], [1.71, 7.857, 8.941], [6.499, 7.875, 11.745], [3.918, 0.04, 8.355], [10.196, 5.683, 10.034], [3.606, 4.883, 13.541], [4.277, 8.974, 8.72], [9.634, 3.344, 5.299], [9.035, 6.769, 5.97], [1.346, 0.962, 8.161], [1.886, 3.317, 11.296], [6.542, 1.154, 13.922], [6.416, 5.857, 5.59], [0.466, 8.154, 9.924], [2.049, 9.017, 6.01], [7.158, 1.784, 9.63], [10.226, 0.905, 8.192], [7.23, 6.447, 9.707], [4.352, 7.884, 7.462], [3.193, 3.701, 6.118], [1.817, 6.247, 8.694], [7.499, 6.673, 11.29], [0.735, 9.336, 5.152], [3.066, 8.4, 9.649], [8.991, 7.352, 11.601], [9.304, 1.963, 7.358], [7.211, 10.39, 14.613], [8.743, 6.346, 7.543], [9.842, 10.011, 7.465], [3.34, 4.122, 11.915], [4.4, 3.028, 5.205], [7.421, 0.014, 16.297], [3.531, 5.275, 6.599], [5.078, 3.371, 9.794], [2.876, 2.062, 10.908], [7.236, 1.981, 5.454], [2.794, 10.474, 6.117], [9.833, 9.723, 5.865], [7.792, 6.409, 5.015], [8.309, 1.09, 10.593], [8.839, 1.955, 11.849], [3.943, 6.858, 6.225], [9.653, 0.848, 9.696], [7.516, 4.09, 8.638], [1.007, 6.887, 12.202], [2.828, 7.73, 5.412], [3.059, 2.506, 7.24], [2.815, 0.906, 7.47], [8.777, 9.986, 14.369], [2.168, 7.91, 18.36], [9.215, 2.661, 18.158], [4.053, 5.268, 16.441], [7.626, 7.834, 16.35], [0.475, 5.498, 21.555], [5.004, 4.319, 14.075], [9.141, 3.765, 15.916], [0.41, 1.481, 17.712], [2.226, 8.163, 20.45], [7.474, 5.499, 21.555], [9.266, 0.162, 18.081], [1.924, 5.466, 17.634], [7.475, 6.752, 19.971], [5.741, 7.718, 18.297], [9.224, 8.162, 20.453], [5.73, 2.538, 18.397], [7.472, 4.028, 20.167], [5.721, 2.912, 20.457], [0.473, 9.278, 20.167], [9.223, 4.351, 21.982], [7.476, 0.247, 21.561], [7.472, 1.501, 19.979], [0.076, 0.313, 15.959], [0.474, 0.246, 21.561], [5.729, 9.6, 21.982], [2.224, 4.349, 21.984], [2.471, 3.898, 16.532], [2.25, 2.631, 18.312], [7.477, 9.28, 20.163], [6.313, 5.162, 17.621], [7.649, 6.506, 17.893], [4.143, 2.713, 16.321], [5.719, 1.544, 21.933], [0.18, 7.968, 16.159], [2.222, 6.792, 21.922], [0.454, 6.837, 17.776], [5.724, 6.794, 21.924], [3.973, 5.499, 21.553], [5.782, 4.098, 16.053], [3.971, 4.026, 20.164], [9.222, 9.598, 21.985], [9.226, 1.542, 21.933], [1.993, 0.014, 14.726], [0.606, 3.019, 16.361], [5.78, 8.93, 16.582], [2.222, 1.539, 21.935], [9.24, 9.288, 16.602], [5.722, 4.353, 21.979], [3.996, 1.392, 17.839], [7.518, 4.811, 15.106], [5.454, 0.035, 17.759], [2.222, 2.909, 20.459], [0.474, 6.751, 19.969], [3.974, 6.752, 19.969], [2.227, 9.597, 21.98], [7.447, 5.423, 12.26], [9.226, 6.792, 21.927], [3.726, 0.587, 13.897], [2.549, 8.914, 13.511], [0.474, 1.499, 19.977], [4.035, 8.113, 16.348], [6.116, 9.2, 14.595], [9.222, 2.911, 20.458], [3.784, 6.788, 17.766], [3.971, 1.5, 19.977], [5.727, 8.163, 20.45], [9.257, 7.974, 18.362], [3.976, 0.246, 21.56], [3.979, 9.279, 20.166], [7.335, 2.696, 16.343], [7.427, 1.418, 17.864], [0.474, 4.026, 20.167], [5.166, 0.984, 13.122], [5.025, 10.011, 12.109], [2.311, 4.248, 14.401], [9.286, 2.313, 14.368], [3.366, 6.414, 13.302], [10.154, 4.896, 14.51], [3.846, 9.707, 13.104], [7.25, 3.281, 13.098], [9.828, 0.776, 14.572], [0.605, 0.851, 13.56], [2.468, 0.53, 16.73], [0.819, 4.257, 13.81], [5.308, 2.23, 12.143], [8.616, 6.49, 14.073], [10.088, 2.085, 12.919], [2.258, 7.421, 12.992]]}, "structure_after_r2SCAN": {"cell_angstrom": [10.5, 10.5, 27.0], "elements": "O O O Si O Si O Si O O O Si Si O Si O Si O O Si O O O Si Si O O O Si Si O Si O Si O Si O Si O Si O O Si O Si O O O O Si O O O O O O O O O O Si O Si O Si O O O O O Si O O O O O Hf O Hf Hf Hf Hf O O O O Hf O O Hf O O Hf O O Hf O O Hf O O O Hf O O O O Hf O Hf Hf O O O Hf O Hf O Hf O Hf O O Hf O O O O O O O O O O Hf Hf O Hf O Hf O O Hf O Be O O O O O Be Ca Be O O Be O Ca Be Be", "tags": "0001011001011100000101101101110001101010100110110100101011000011010100011111211122112121222222122211211121212212221112121112222121121121221221121111111111111111", "positions_angstrom": [[5.747, 2.725, 7.359], [1.735, 3.892, 5.39], [0.318, 4.396, 7.537], [6.389, 2.949, 8.821], [6.294, 5.914, 7.219], [4.294, 2.76, 10.981], [1.474, 3.846, 9.774], [0.259, 4.372, 5.909], [9.318, 0.576, 5.128], [9.323, 5.178, 17.099], [5.131, 6.697, 5.123], [10.458, 6.95, 10.964], [0.771, 5.043, 8.943], [0.754, 3.166, 12.294], [8.843, 1.992, 5.789], [10.344, 5.91, 5.506], [7.461, 5.685, 8.321], [9.013, 8.357, 5.768], [1.593, 8.544, 7.492], [6.174, 9.268, 11.014], [6.5, 4.325, 5.168], [5.666, 9.028, 9.487], [7.524, 10.178, 10.986], [5.953, 2.95, 5.77], [1.713, 7.856, 8.944], [6.504, 7.84, 11.683], [3.918, 0.04, 8.355], [10.174, 5.637, 9.984], [3.641, 4.738, 13.382], [4.275, 8.971, 8.696], [9.634, 3.344, 5.299], [9.035, 6.769, 5.97], [1.346, 0.962, 8.161], [1.89, 3.192, 11.157], [6.5, 0.976, 13.712], [6.416, 5.857, 5.59], [0.462, 8.12, 9.931], [2.049, 9.017, 6.01], [7.136, 1.722, 9.528], [10.226, 0.905, 8.192], [7.239, 6.444, 9.695], [4.352, 7.884, 7.462], [3.193, 3.701, 6.118], [1.826, 6.249, 8.693], [7.5, 6.628, 11.28], [0.735, 9.336, 5.152], [3.072, 8.404, 9.642], [9.004, 7.271, 11.606], [9.304, 1.963, 7.358], [7.166, 10.16, 14.292], [8.743, 6.346, 7.543], [9.842, 10.011, 7.465], [3.333, 3.993, 11.783], [4.4, 3.028, 5.205], [7.403, -0.312, 15.978], [3.531, 5.275, 6.599], [5.09, 3.391, 9.731], [2.879, 1.957, 10.716], [7.236, 1.981, 5.454], [2.794, 10.474, 6.117], [9.833, 9.723, 5.865], [7.792, 6.409, 5.015], [8.273, 1.045, 10.503], [8.767, 1.966, 11.716], [3.943, 6.858, 6.225], [9.66, 0.81, 9.683], [7.516, 4.09, 8.638], [1.032, 6.705, 12.123], [2.828, 7.73, 5.412], [3.059, 2.506, 7.24], [2.815, 0.906, 7.47], [8.719, 9.751, 14.008], [2.109, 7.646, 17.985], [9.196, 2.36, 17.779], [4.038, 4.946, 16.22], [7.575, 7.519, 15.958], [0.443, 5.195, 21.183], [5.018, 4.116, 13.902], [9.128, 3.455, 15.722], [0.431, 1.134, 17.36], [2.194, 7.859, 20.078], [7.441, 5.196, 21.183], [9.259, -0.139, 17.738], [1.87, 5.194, 17.304], [7.443, 6.448, 19.6], [5.714, 7.442, 17.929], [9.192, 7.859, 20.081], [5.691, 2.25, 18.001], [7.44, 3.724, 19.795], [5.689, 2.608, 20.085], [0.441, 8.974, 19.796], [9.19, 4.048, 21.61], [7.443, -0.057, 21.189], [7.44, 1.197, 19.608], [0.046, -0.027, 15.598], [0.442, -0.058, 21.19], [5.696, 9.296, 21.611], [2.192, 4.046, 21.613], [2.438, 3.611, 16.247], [2.232, 2.336, 17.979], [7.444, 8.977, 19.792], [6.238, 4.856, 17.472], [7.601, 6.195, 17.526], [4.079, 2.404, 15.98], [5.687, 1.24, 21.562], [0.032, 7.584, 15.735], [2.19, 6.488, 21.551], [0.406, 6.545, 17.412], [5.692, 6.491, 21.553], [3.94, 5.195, 21.181], [5.762, 3.776, 15.905], [3.938, 3.722, 19.793], [9.19, 9.294, 21.614], [9.193, 1.238, 21.562], [1.923, -0.172, 14.4], [0.618, 2.674, 16.032], [5.725, 8.618, 16.2], [2.189, 1.236, 21.564], [9.191, 8.989, 16.25], [5.689, 4.05, 21.607], [3.96, 1.086, 17.488], [7.501, 4.596, 15.023], [5.397, -0.274, 17.367], [2.19, 2.605, 20.088], [0.441, 6.447, 19.598], [3.942, 6.448, 19.598], [2.194, 9.293, 21.608], [7.423, 5.358, 12.217], [9.194, 6.489, 21.555], [3.671, 0.463, 13.668], [2.556, 8.752, 13.259], [0.442, 1.195, 19.606], [3.99, 7.796, 15.976], [6.044, 8.996, 14.244], [9.19, 2.608, 20.087], [3.736, 6.516, 17.43], [3.939, 1.196, 19.606], [5.694, 7.859, 20.079], [9.204, 7.698, 17.989], [3.944, -0.057, 21.189], [3.946, 8.975, 19.795], [7.313, 2.366, 16.024], [7.411, 1.094, 17.514], [0.442, 3.722, 19.796], [5.13, 0.857, 12.916], [4.985, 9.945, 11.895], [2.307, 4.123, 14.182], [9.255, 2.052, 14.169], [3.453, 6.274, 13.126], [10.138, 4.635, 14.354], [3.833, 9.584, 12.88], [7.19, 3.187, 12.963], [9.776, 0.503, 14.244], [0.542, 0.66, 13.225], [2.369, 0.236, 16.454], [0.82, 4.105, 13.617], [5.294, 2.106, 11.973], [8.685, 6.304, 14.026], [10.045, 1.951, 12.729], [2.312, 7.243, 12.83]]}, "run_times": ["melt and quench of 2 cells with the learned potential PET-MAD, 64 runs (160 atoms): 3,147 to 11,234 s each on 4 vCPUs (AMD EPYC, Intel Xeon).", "r²SCAN relaxation, 128 runs (160 atoms): 100 to 1,109 s each on 16 vCPUs (AMD EPYC, Intel Xeon).", "HSE06 single point, 4 runs (160 atoms): 388 to 697 s each on 16 vCPUs (AMD EPYC, Intel Xeon)."]}